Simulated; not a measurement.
{"formula": "Cs2BeCrSe4", "space_group": "Fddd", "property": "magnetocrystalline anisotropy and orbital moments", "method": {"name": "r²SCAN with spin–orbit coupling, in the projected form, by second variation", "program": "dft", "known_error": "Our tests hardly cover such a crystal, and so don't give its error. r²SCAN has no unique form for spins that can tilt. On 60 random magnets with small cells, in the DFT code but with older PAW data and coarser k-meshes, the spin–orbit part in its multicollinear form, which we trust less, differed from the projected form's by a median of 21%, and had the other sign for 6. In the projected form, second variation came within 10% of self-consistent runs for 56 of the 58 of those that had both."}, "notes": ["These values belong to the calculated collinear order, which may well not be the real one, and another order would have others.", "The anisotropy is for 0 K, and includes the dipolar energy. We haven't tested the orbital moments against measurements.", "The remaining notes are on the crystal's structure and ground state.", "Without a U, the gap in r²SCAN+rVV10 of a compound with moments on an open d shell can be several times too narrow.", "r²SCAN+rVV10 can choose the wrong magnetic order, or give one to a crystal that really has none."], "caution": "Some of these results are doubtful; see the notes after them.", "values": {"anisotropy_constant_MJ_per_m3": 0.012, "anisotropy_energy_meV_per_magnetic_atom": 0.018, "easy_axis": "b", "hard_axis": "a", "direction_is_clear_of_the_known_error": false, "spin_magnetisation_T": 0.09, "orbital_moments_μB": {"spins along b": {"Cr": -0.003, "Se": 0.003}, "spins along c": {"Cr": -0.006, "Se": 0.002}}}, "structure": {"origin_choice": 2, "cell": {"a": 5.75, "b": 13.884, "c": 25.064}, "sites": [["Cs", "16g", 0.125, 0.125, 0.447], ["Be", "8a", 0.125, 0.125, 0.125], ["Cr", "8b", 0.125, 0.125, 0.625], ["Se", "32h", 0.1193, 0.2862, 0.324]], "relaxed_in": "r²SCAN+rVV10", "starting_structure": "a calculated one from the Alexandria database"}, "ground_state": {"method": "r²SCAN+rVV10", "program": "dft", "energy_above_hull_meV_per_atom": 36, "magnetic_order": "ferromagnetic", "kind_of_order_is_decided_in_this_method": false}, "notes_on_the_results": {"notes": ["These values may be far off, even in sign, since it is an insulator whose Cr has 2 of one spin's d orbitals, and none of the other's, over 80% full.", "Spin–orbit coupling is added to the collinear state by second variation. In r²SCAN the spin moments within atomic spheres are Cr 2.02, Se −0.04 μB. Without spin–orbit coupling, and on a rough k-mesh, the gap is about 0.7 eV.", "The easiest direction comes out as b. Spins along c cost 0.0183 meV per magnetic atom more, and along a, the hardest, 0.0421. The barrier between the first two is K = 0.0117 MJ/m³. K is less than semilocal functionals usually miss by in an insulator, so which direction is easier isn't settled.", "In meV per magnetic atom, the energy along c less that along b is made of +0.0183 from spin–orbit coupling in second variation and +0.0000 from the dipolar fields between the atoms (without a sample's shape). Half the change in each element's spin–orbit energy is Cs +0.0069, Be +0.0000, Cr −0.0021, Se +0.0129. That splits what two elements cause together equally between them, and would add up to the first part if second order were exact.", "Orbital moments are means over a site's atoms, projected on orthogonalised (Löwdin) atomic orbitals, in second variation, and positive where parallel to the atom's spin.", "The anisotropy field 2|K|/M would be 0.317 T and the hardness 1.30, but no field, magnetic hardness or energy product is given as a value, since K's sign isn't settled.", "The dipolar part is summed over the spin density of the run without spin–orbit coupling. It leaves out each atom's field on itself, taking an atom to be all the points that lie nearest to it. With touching spheres as the atoms, it would be +0.0002 meV per magnetic atom, in place of +0.0000.", "In its projected form, r²SCAN sees the spin density only along the direction that is being tested, so a tilt of the spins away from that direction has no exchange field.", "The finest k-mesh has 320 points, with a smearing of 0.05 eV. The directions are compared by their free energies at that smearing. The PAW data and the cutoff, of 528 eV, are the defaults of the DFT code.", "The remaining notes are on the crystal's structure and ground state.", "The magnetic order is undecided, since the lowest states are too close to rank with confidence."]}, "run_times": {"this_property": ["r²SCAN single point (16 atoms, 40 k-points, spin-polarised): 18 s on 8 vCPUs (Intel Xeon).", "NumPy and SciPy, dipolar sum over the spin density: 12 s on 8 vCPUs (Intel Xeon).", "r²SCAN single point with force-theorem magnetic anisotropy, continued from the converged state, 2 runs (16 atoms, 40 k-points, spin-polarised): 56 s and 2.4 min (320-point k-mesh for the non-self-consistent bands) on 8 vCPUs (Intel Xeon).", "Together these used 31 vCPU-minutes."]}}